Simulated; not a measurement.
{"formula": "SrZrSi2O7", "space_group": "P2_1/c", "property": "lattice thermal conductivity", "of": {"temperature_K": 300}, "method": {"name": "the phonons' Boltzmann equation with three-phonon, four-phonon and isotope scattering, and wave-like tunnelling between branches, on forces from r²SCAN", "program": "The DFT code, phono3py 4.13 and FourPhonon 1.3, with our own scripts for the force constants", "known_error": "In our test of r²SCAN near 300 K on 44 crystals that are bonded in three dimensions, it lay typically 13% above single crystals' measured values and 50% above polycrystals', and one in ten was off by a factor of 2."}, "notes": ["The conductivity is a mean over directions, for the perfect lattice as it is at 0 K, whether or not that survives to this temperature.", "The force constants were fitted to the forces in 70 randomly displaced supercells, with Born charges found by perturbation theory with r²SCAN.", "The strongest bonds set the cubic forces' share, which says little of a loosely held atom.", "The carriers' medians are weighted by the heat that each mode carries, and that of the free path needn't be the product of the other two. These medians follow whichever modes still carry the heat, so more scattering can raise them.", "Branches are counted from the lowest at each wavevector.", "The phonons' mesh has 125 wavevectors, and a listed mode's share of the heat is that of all its equivalent wavevectors together. The modes nearest Γ also stand for the longer waves that the mesh misses, so their shares, and those of the lowest frequencies, depend on the mesh.", "Tunnelling between branches is in the conductivity, and is left out of the shares of the heat and of the medians.", "An element's sites are numbered in the order in which the structure lists them.", "Wavevectors q are in the reciprocal axes of the conventional cell.", "The remaining notes are on the crystal's structure and ground state.", "The gap in r²SCAN is typically 20 to 30% too narrow, by our tests."], "values": {"conductivity_W_per_m_K": 3.2, "conductivity_by_axis_W_per_m_K": {"a": 3.5, "b": 2.9, "c": 3.5}, "principal_conductivities_W_per_m_K": [2.9, 3.2, 3.6], "isotopically_pure_conductivity_W_per_m_K": 3.2, "conductivity_in_100_nm_grains_W_per_m_K": 2.3, "conductivity_by_axis_within_one_100_nm_grain_W_per_m_K": {"a": 2.7, "b": 2.0, "c": 2.4}, "frequency_below_which_heat_is_carried_in_100_nm_grains_cm-1": {"50%": 64, "90%": 212}, "percent_of_heat_by_the_lowest_three_branches_in_100_nm_grains": 57, "lattice_thermal_diffusivity_mm2_per_s": 1.5, "isochoric_heat_capacity_MJ_per_m3_K": 2.12, "heat_carriers": {"median_free_path_nm": 44, "median_speed_km_per_s": 3.2, "median_lifetime_ps": 11, "percent_of_heat_capacity_that_carries_half_the_heat": 0.42}, "frequency_below_which_heat_is_carried_cm-1": {"50%": 53, "90%": 164}, "percent_of_heat_by_frequency_cm-1": {"0 to 50": 46, "50 to 100": 33, "100 to 150": 9, "150 to 200": 4, "200 to 250": 2, "250 to 300": 1, "over 300": 4}, "percent_of_heat_by_branch": {"1": 31, "2": 27, "3": 12, "4": 3, "5": 1, "6": 2, "7 to 132": 24}, "modes_that_carry_the_most_heat": [{"branch": 1, "at": "q = (0, 0, 1/5)", "equivalent_wavevectors": 2, "frequency_cm-1": 23, "speed_km_per_s": 3.3, "lifetime_ps": 65, "percent_of_heat": 4.3}, {"branch": 2, "at": "q = (1/5, 0, 0)", "equivalent_wavevectors": 2, "frequency_cm-1": 35, "speed_km_per_s": 3.7, "lifetime_ps": 34, "percent_of_heat": 3.8}, {"branch": 1, "at": "q = (0, 1/5, 0)", "equivalent_wavevectors": 2, "frequency_cm-1": 29, "speed_km_per_s": 3.5, "lifetime_ps": 39, "percent_of_heat": 3.7}, {"branch": 2, "at": "q = (0, 0, 1/5)", "equivalent_wavevectors": 2, "frequency_cm-1": 35, "speed_km_per_s": 4.7, "lifetime_ps": 25, "percent_of_heat": 3.4}, {"branch": 2, "at": "q = (1/5, 0, −1/5)", "equivalent_wavevectors": 2, "frequency_cm-1": 38, "speed_km_per_s": 3.9, "lifetime_ps": 28, "percent_of_heat": 3.3}, {"branch": 1, "at": "q = (1/5, 0, 0)", "equivalent_wavevectors": 2, "frequency_cm-1": 33, "speed_km_per_s": 3.5, "lifetime_ps": 33, "percent_of_heat": 3.1}, {"branch": 2, "at": "q = (0, 1/5, 0)", "equivalent_wavevectors": 2, "frequency_cm-1": 40, "speed_km_per_s": 4.5, "lifetime_ps": 19, "percent_of_heat": 3.1}, {"branch": 2, "at": "q = (0, 1/5, 1/5)", "equivalent_wavevectors": 4, "frequency_cm-1": 37, "speed_km_per_s": 3.1, "lifetime_ps": 24, "percent_of_heat": 2.9}], "heat_capacity_weighted_anharmonic_linewidth_percent_of_frequency": 1.9, "cubic_forces_at_classical_thermal_displacements_percent_of_harmonic": 13, "four_phonon_percent_of_heat_carrying_phonons_scattering": 10, "tunnelling_percent_of_conductivity": 15}, "structure": {"cell": {"a": 7.782, "b": 8.085, "c": 10.087, "beta": 111.87}, "sites": [["Sr", "4e", 0.2168, 0.0181, 0.2052], ["Zr", "4e", 0.2437, 0.0112, 0.7543], ["Si", "4e", 0.1754, 0.7139, 0.9599], ["Si", "4e", 0.4353, 0.2477, 0.5421], ["O", "4e", 0.0251, 0.5921, 0.8498], ["O", "4e", 0.1317, 0.5944, 0.406], ["O", "4e", 0.196, 0.7053, 0.1251], ["O", "4e", 0.3103, 0.2301, 0.8752], ["O", "4e", 0.3285, 0.1345, 0.6176], ["O", "4e", 0.3678, 0.6553, 0.9384], ["O", "4e", 0.4884, 0.079, 0.1296]], "relaxed_in": "r²SCAN", "starting_structure": "a measured one from the Crystallography Open Database"}, "ground_state": {"method": "r²SCAN", "program": "dft", "energy_above_hull_meV_per_atom": 9, "magnetic_order": "none"}, "notes_on_the_results": {"notes": ["The direction of the lowest principal value lies along b.", "The conductivity would be 10% higher without four-phonon scattering, and unchanged in the relaxation-time approximation.", "Our own correction for the longest sound waves, which phono3py's mesh samples poorly, gives 18% of the conductivity.", "The grains' walls are taken to scatter every phonon. The conductivity in grains includes 0.47 W/(m K) of tunnelling, which was calculated again with the walls' scattering added to the modes' widths. The values by axis within one grain include tunnelling.", "Tunnelling isn't calculated again for the mean values without four-phonon scattering and with one isotope of each element, but is held at 0.47 W/(m K).", "By the fitted force constants, the lowest optical mode at Γ is 73 cm⁻¹, with 56% of its kinetic energy on Sr and 33% on O (17% on O5); and the lowest mode of the waves that double the cell, at q = (0, 0, 1/2), is 53 cm⁻¹, moving the atoms mostly along a, with 32% of its kinetic energy on Sr, 30% on O, 23% on Zr and 15% on Si. A mode can be low because its atoms are heavy, so these shares needn't show which atom is held most loosely.", "A separate calculation of its harmonic spectrum, by frozen waves, found no imaginary mode at its own wavevectors."]}, "run_times": {"this_property": ["Drawing of randomly displaced supercells: 5 s on 4 vCPUs (AMD EPYC).", "r²SCAN single point, 74 runs: from 15 s (220 atoms, 1 k-point) to 56 s (220 atoms, 4 k-points) on 16 vCPUs (AMD EPYC), summing to 33 min.", "r²SCAN DFPT permittivity and Born charges with their ground state (44 atoms, 3×3×3 k-mesh, further k-points of its own for the field's response): 38 s on 16 vCPUs (AMD EPYC).", "phono3py and FourPhonon, phonon Boltzmann transport with three-phonon scattering and randomly sampled four-phonon processes, after a fit of force constants to given forces (44 atoms, 125 three-phonon q-points): 34 min on 16 vCPUs (Intel Xeon).", "Together these used 18 vCPU-hours."]}}